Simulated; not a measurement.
{"guest": "P", "face": "Co(0001)", "about": "P on the face and between the atoms under it. That bears on whether it gathers at the face of a growing film of Co, or is buried in it.", "coverage": "1 P atom in the cell, or 2.1 on each nm²", "method": "Plane-wave PAW DFT in VASP 6.6.1, with its usual datasets at 450 eV. rev-vdW-DF2 made the structures, from the proposals of the learned potential PET-MAD. RPBE, BEEF-vdW and r²SCAN+rVV10 are single points on those, with all lengths scaled to each one's own lattice. The face is an ideal one, in a small cell with no other defect, and energies are electronic unless they say otherwise. The slab is Co54, 10.0 Å thick with its lowest 18 atoms held, in a cell of 0.48 nm² by 23.5 Å. Its k-mesh is 3×3 for structures and 5×5 for energies, which are extrapolated from a Gaussian smearing of 0.2 eV, and have a dipole correction. The slab is a ferromagnet in every run, and rev-vdW-DF2's nonlocal term has its form for spin. Against rev-vdW-DF2's, lengths are +1.7% in RPBE, +1.2% in BEEF-vdW, -0.2% in r²SCAN+rVV10. A depth is measured from the surface that a ball of radius 4 Å traces as it rolls over the film's nuclei. An atom is on the face where that is negative, shallow down to 2.15 Å, and deep from there to 4.3 Å.", "search": "PET-MAD relaxed 45 starts of the atom, on the face and under it, and found 3 minima that leave the other atoms on their sites. DFT relaxed the lowest few of each zone, and also started in up to three shallow holes where PET-MAD has no minimum. A zone's state is the lowest that ended there. Any structure in which whole planes of the film had slid was set aside, even if lower, since these values are for the unfaulted film.", "known_errors": ["Our check against measurements, mostly quoted ones, had only lone atoms in pure metals, with no halogen and only two on a lattice site. It added the interstitials' zero-point energies. For the deepest H's energy against the enthalpy of solution in the bulk, in 14 cases (H), rev-vdW-DF2 was off by a mean 0.11 eV (24% of their mean size), and by 21% in the changes between them, which met our mark. The first figure is 42% in RPBE, 52% in BEEF-vdW and 23% in r²SCAN+rVV10. For the face's state against the deepest, beside the enthalpy of segregation, in 15 cases (C, S, Si and H), rev-vdW-DF2 was off by a mean 0.29 eV (23% of their mean size), and by 56% in the changes between them, which missed our mark. The first figure is 25% in RPBE, 25% in BEEF-vdW and 30% in r²SCAN+rVV10. Those on a lattice site were off by 0.70 eV (50%) and 0.75 eV (79%), against measurements that we had marked beforehand as weak.", "In random samples, the differences between a case's states and tops moved by a mean 0.01 eV (1% of their mean size) and at most 0.10 eV, in 174 cases, with two more k-points each way in rev-vdW-DF2. Lone atoms' formation energies then moved by a mean 0.01 eV (1% of their mean size) and at most 0.14 eV, in 171 cases. The Bader charges' grid wasn't tested.", "Our DFT code, a second code with its own datasets, differed on the energies between states and tops by a mean 0.02 eV (1% of their mean size) and at most 0.14 eV, in 122 cases, and in r²SCAN+rVV10 by a mean 0.02 eV (1% of their mean size) and at most 0.15 eV, in 122 cases. It didn't repeat the formation energies.", "On lattice sites, a larger slab moved those differences in rev-vdW-DF2 by a mean 0.11 eV (13% of their mean size) and at most 0.53 eV, in 18 cases, and the formation energies by a mean 0.09 eV (5% of their mean size) and at most 0.59 eV, in 20 cases.", "Between the atoms, a larger slab moved those differences in rev-vdW-DF2 by a mean 0.08 eV (4% of their mean size) and at most 0.37 eV, in 9 cases, and the formation energies by a mean 0.05 eV (4% of their mean size) and at most 0.20 eV, in 9 cases.", "With three times the starts, on the same potential, 1 of 119 states and 1 of 15 tops were new or over 0.05 eV lower."], "states": {"on the face": {"formation_energy_eV": {"from": "PH3 less 3/2 H2, in the gas", "rev-vdW-DF2": -1.52, "RPBE": -1.0, "BEEF-vdW": -1.24, "r²SCAN+rVV10": -1.18, "range": "0.52 eV, 42% of their mean size", "signs": "agree"}, "in_rev-vdW-DF2": {"depth_Å": -1.86, "height_over_the_clean_face's_outermost_atoms_Å": 1.59, "nearest_neighbours_Å": {"Co": [2.17, 2.17, 2.17]}, "bader_charge_e": -0.14, "largest_move_of_a_film_atom_Å": 0.07, "strain_energy_of_the_film_without_its_guests_on_the_structures_mesh_eV": 0.08, "change_of_the_cell's_moment_μB": -1.4, "wavenumbers_cm-1": "187 193 345", "it_and_its_neighbours_Å": "P 0.00 0.00 1.59; Co 0.00 1.49 0.02; Co -1.29 -0.75 0.02; Co 1.29 -0.75 0.02"}}, "shallow": "No minimum was found that leaves the other atoms on their sites. DFT's starts there ended 3 with one of the film's atoms moved by over 1.5 Å. The lowest structure at that depth, with one of the film's atoms moved by over 1.5 Å, lies +0.97 eV from the state on the face, in rev-vdW-DF2 on the structures' mesh.", "deep": "No minimum was found that leaves the other atoms on their sites. DFT's starts there ended 2 with one of the film's atoms moved by over 1.5 Å. The lowest structure at that depth, with one of the film's atoms moved by over 1.5 Å, lies +1.66 eV from the state on the face, in rev-vdW-DF2 on the structures' mesh."}, "run_times": ["rev-vdW-DF2 single points on a crystal at several volumes in VASP (2 atoms): 432 s on 16 vCPUs (AMD EPYC).", "RPBE single points on a crystal at several volumes in VASP (2 atoms): 76 s on 16 vCPUs (AMD EPYC).", "BEEF-vdW single points on a crystal at several volumes in VASP (2 atoms): 399 s on 16 vCPUs (AMD EPYC).", "r²SCAN+rVV10 single points on a crystal at several volumes in VASP (2 atoms): 214 s on 16 vCPUs (AMD EPYC).", "a search with the learned potential PET-MAD, 3 runs (54 to 55 atoms): 45 to 162 s each on 16 vCPUs (AMD EPYC).", "rev-vdW-DF2 relaxation of a slab in VASP, with the learned potential PET-MAD choosing the steps, 9 runs (54 to 55 atoms): 1,982 to 8,659 s each on 16 vCPUs (AMD EPYC, Intel Xeon).", "rev-vdW-DF2 single point on a slab in VASP, with Bader's charges by critic2, 3 runs (54 to 55 atoms): 1,948 to 6,962 s each on 16 vCPUs (AMD EPYC).", "RPBE, BEEF-vdW and r²SCAN+rVV10 single points on a slab in VASP, 2 runs (54 to 55 atoms): 6,927 to 9,495 s each on 16 vCPUs (AMD EPYC).", "rev-vdW-DF2 test for spin, force constants of a guest, and single point without it in VASP (55 atoms): 5,427 s on 16 vCPUs (AMD EPYC).", "rev-vdW-DF2 relaxation of a molecule, and its single points in four functionals, in VASP, 2 runs (2 to 4 atoms): 132 to 197 s each on 16 vCPUs (AMD EPYC)."]}